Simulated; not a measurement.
{"guest": "Ge", "face": "Al(111)", "about": "Ge in place of Al, from the face inwards. That bears on whether it gathers at the face of a growing film of Al, or is buried in it.", "method": "Plane-wave PAW DFT in VASP 6.6.1, with its usual datasets at 450 eV. rev-vdW-DF2 made the structures, from the proposals of the learned potential PET-MAD. RPBE, BEEF-vdW and r²SCAN+rVV10 are single points on those, with all lengths scaled to each one's own lattice. The face is an ideal one, in a small cell with no other defect, and energies are electronic unless they say otherwise. The slab is Al42, 11.7 Å thick with its lowest 14 atoms held, in a cell of 0.49 nm² by 25.2 Å. Its k-mesh is 3×3 for structures and 7×7 for energies, which are extrapolated from a Gaussian smearing of 0.2 eV, and have a dipole correction. The slab's runs have no spin, and each state was tested for a magnet from one start in rev-vdW-DF2. Against rev-vdW-DF2's, lengths are +0.6% in RPBE, -0.4% in BEEF-vdW, -1.3% in r²SCAN+rVV10. The guest is counted from solid Ge, and the atom that it replaces from solid Al.", "search": "One Al atom was replaced in each of 3 of its planes. At each site, PET-MAD relaxed 32 starts up to 1.5 Å off the site, and DFT the lowest one or two that stayed within 2.4 Å of it and left the other atoms on theirs. Any structure in which whole planes of the film had slid was set aside, even if lower, since these values are for the unfaulted film. The guest may be lower between the atoms, on top of the face, or where a neighbour has filled the site, none of which is sought here, and nor is any barrier.", "known_errors": ["Our check against measurements, mostly quoted ones, had only lone atoms in pure metals, with no halogen and only two on a lattice site. It added the interstitials' zero-point energies. For the deepest H's energy against the enthalpy of solution in the bulk, in 14 cases (H), rev-vdW-DF2 was off by a mean 0.11 eV (24% of their mean size), and by 21% in the changes between them, which met our mark. The first figure is 42% in RPBE, 52% in BEEF-vdW and 23% in r²SCAN+rVV10. For the face's state against the deepest, beside the enthalpy of segregation, in 15 cases (C, S, Si and H), rev-vdW-DF2 was off by a mean 0.29 eV (23% of their mean size), and by 56% in the changes between them, which missed our mark. The first figure is 25% in RPBE, 25% in BEEF-vdW and 30% in r²SCAN+rVV10. Those on a lattice site were off by 0.70 eV (50%) and 0.75 eV (79%), against measurements that we had marked beforehand as weak.", "In random samples, the differences between a case's states and tops moved by a mean 0.01 eV (1% of their mean size) and at most 0.10 eV, in 174 cases, with two more k-points each way in rev-vdW-DF2. Lone atoms' formation energies then moved by a mean 0.01 eV (1% of their mean size) and at most 0.14 eV, in 171 cases. The Bader charges' grid wasn't tested.", "Our DFT code, a second code with its own datasets, differed on the energies between states and tops by a mean 0.02 eV (1% of their mean size) and at most 0.14 eV, in 122 cases, and in r²SCAN+rVV10 by a mean 0.02 eV (1% of their mean size) and at most 0.15 eV, in 122 cases. It didn't repeat the formation energies.", "On lattice sites, a larger slab moved those differences in rev-vdW-DF2 by a mean 0.11 eV (13% of their mean size) and at most 0.53 eV, in 18 cases, and the formation energies by a mean 0.09 eV (5% of their mean size) and at most 0.59 eV, in 20 cases.", "Between the atoms, a larger slab moved those differences in rev-vdW-DF2 by a mean 0.08 eV (4% of their mean size) and at most 0.37 eV, in 9 cases, and the formation energies by a mean 0.05 eV (4% of their mean size) and at most 0.20 eV, in 9 cases.", "With three times the starts, on the same potential, 1 of 119 states and 1 of 15 tops were new or over 0.05 eV lower."], "sites": [{"site_under_the_outermost_atoms_Å": 0.0, "the_guest_lies": "in the site", "formation_energy_eV": {"rev-vdW-DF2": 0.1, "RPBE": 0.1, "BEEF-vdW": 0.11, "r²SCAN+rVV10": 0.21, "range": "0.11 eV, 85% of their mean size", "signs": "agree"}, "energy_over_that_at_4.7_Å_eV": {"rev-vdW-DF2": -0.3, "RPBE": -0.35, "BEEF-vdW": -0.4, "r²SCAN+rVV10": -0.34, "range": "0.10 eV, 29% of their mean size", "signs": "agree"}, "in_rev-vdW-DF2": {"move_off_the_site_Å": 0.02, "height_over_the_clean_face's_outermost_atoms_Å": 0.02, "nearest_neighbours_Å": {"Al": [2.86, 2.87, 2.87, 2.89, 2.89, 2.89, 2.93, 2.93, 2.93]}, "bader_charge_e": -0.79, "largest_move_of_a_film_atom_Å": 0.06, "it_and_its_neighbours_Å": "Ge 0.00 0.00 0.02; Al -0.53 -2.81 -0.05; Al -2.17 1.87 -0.05; Al 2.70 0.95 -0.05; Al -2.73 -0.93 -0.05; Al 2.18 -1.90 -0.05; Al 0.56 2.83 -0.05; Al -1.61 0.31 -2.40; Al 1.08 1.25 -2.40; Al 0.55 -1.55 -2.40"}}, {"site_under_the_outermost_atoms_Å": 2.4, "the_guest_lies": "in the site", "formation_energy_eV": {"rev-vdW-DF2": 0.34, "RPBE": 0.39, "BEEF-vdW": 0.46, "r²SCAN+rVV10": 0.52, "range": "0.18 eV, 42% of their mean size", "signs": "agree"}, "energy_over_that_at_4.7_Å_eV": {"rev-vdW-DF2": -0.06, "RPBE": -0.05, "BEEF-vdW": -0.05, "r²SCAN+rVV10": -0.04, "range": "0.02 eV, of values near zero", "signs": "agree"}, "in_rev-vdW-DF2": {"move_off_the_site_Å": 0.02, "height_over_the_clean_face's_outermost_atoms_Å": -2.41, "nearest_neighbours_Å": {"Al": [2.84, 2.84, 2.84, 2.86, 2.86, 2.86, 2.86, 2.87, 2.87, 2.92, 2.92, 2.93]}, "bader_charge_e": -1.06, "largest_move_of_a_film_atom_Å": 0.02, "it_and_its_neighbours_Å": "Ge 0.00 0.00 -2.41; Al 0.55 -1.56 -4.72; Al -1.63 0.30 -4.72; Al 1.08 1.26 -4.72; Al -2.16 1.87 -2.39; Al 0.54 2.81 -2.38; Al 2.71 0.94 -2.39; Al -0.54 -2.81 -2.39; Al 2.17 -1.87 -2.38; Al -2.71 -0.94 -2.38; Al -0.55 1.56 0.00; Al 1.63 -0.31 0.00; Al -1.07 -1.27 0.00"}}, {"site_under_the_outermost_atoms_Å": 4.7, "the_guest_lies": "in the site", "formation_energy_eV": {"rev-vdW-DF2": 0.4, "RPBE": 0.44, "BEEF-vdW": 0.51, "r²SCAN+rVV10": 0.56, "range": "0.16 eV, 34% of their mean size", "signs": "agree"}, "in_rev-vdW-DF2": {"move_off_the_site_Å": 0.08, "height_over_the_clean_face's_outermost_atoms_Å": -4.62, "nearest_neighbours_Å": {"Al": [2.8, 2.8, 2.8, 2.87, 2.87, 2.87, 2.87, 2.88, 2.88, 2.98, 2.98, 2.99]}, "bader_charge_e": -1.07, "largest_move_of_a_film_atom_Å": 0.04, "it_and_its_neighbours_Å": "Ge 0.00 0.00 -4.62; Al -0.56 1.58 -2.38; Al 1.65 -0.31 -2.38; Al -1.09 -1.28 -2.38; Al 0.54 2.81 -4.71; Al -2.71 -0.94 -4.72; Al 2.17 -1.88 -4.71; Al 2.72 0.94 -4.72; Al -0.55 -2.82 -4.72; Al -2.17 1.88 -4.72; Al 0.54 -1.56 -7.11; Al 1.07 1.25 -7.11; Al -1.63 0.31 -7.11"}}], "run_times": ["rev-vdW-DF2 single points on a crystal at several volumes in VASP, 2 runs (1 to 2 atoms): 364 to 756 s each on 16 vCPUs (AMD EPYC).", "RPBE single points on a crystal at several volumes in VASP, 2 runs (1 to 2 atoms): 19 to 40 s each on 16 vCPUs (AMD EPYC).", "BEEF-vdW single points on a crystal at several volumes in VASP, 2 runs (1 to 2 atoms): 347 to 414 s each on 16 vCPUs (AMD EPYC).", "r²SCAN+rVV10 single points on a crystal at several volumes in VASP, 2 runs (1 to 2 atoms): 100 to 207 s each on 16 vCPUs (AMD EPYC).", "a search with the learned potential PET-MAD, 4 runs (42 atoms): 33 to 50 s each on 16 vCPUs (AMD EPYC).", "rev-vdW-DF2 relaxation of a slab in VASP, with the learned potential PET-MAD choosing the steps, 5 runs (42 atoms): 245 to 358 s each on 16 vCPUs (AMD EPYC).", "rev-vdW-DF2 single point on a slab in VASP, with Bader's charges by critic2, 4 runs (42 atoms): 253 to 492 s each on 16 vCPUs (AMD EPYC).", "RPBE, BEEF-vdW and r²SCAN+rVV10 single points on a slab in VASP, 4 runs (42 atoms): 1,180 to 1,867 s each on 16 vCPUs (AMD EPYC).", "rev-vdW-DF2 test for spin in VASP, 4 runs (42 atoms): 292 to 443 s each on 16 vCPUs (AMD EPYC)."]}